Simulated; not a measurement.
{"material": "amorphous Sc₂Sn₂O₇ on Si", "family": "amorphous insulators on silicon, germanium and other cubic channels", "design": {"channel": "Si", "host": "Sc", "guest": "Sn", "share": 0.5, "nitrogen": 0}, "what": "one periodic stack of amorphous Sc₂Sn₂O₇ and Si(001), with two interfaces", "formula": "Sc22Sn22O93Si88", "method": "A stack is periodic, with two abrupt interfaces on Si(001), and has no native oxide, interlayer, hydrogen or fixed charge. The insulator has just enough extra anions to take the electrons of the faces' cut bonds. The insulator was melted and quenched between the faces by the learned potential PET-MAD, with every mass set to 25 u, under restraints that keep the channel whole, its back bonds free of anions, the anions apart and the film unpolarised. Then r²SCAN relaxed it for up to about eight steps at one k-point, with the channel's inner planes held, and lined up the two sides by the potentials at their atoms. The insulator's edges are medians over 6 cells of the glass alone, which PET-MAD quenched and r²SCAN relaxed. They are from PBE0 with 1/ε∞ of exact exchange, in one snapshot of PET-MAD's zero-point and 300 K vibrations. The channel's edges are HSE06's at r²SCAN's lattice, with the valence edge raised as spin–orbit coupling raises r²SCAN's. The code is our DFT code, but for the channel's lattice and spin–orbit shift and the glass's ε∞, which are VASP's.", "check_against_measurements": {"summary": "This method failed its check, against internal photoemission from one group on 12 channels and photoemission from seven groups on silicon. Between channels, a change in the insulator's conduction edge over the channel's valence edge was 0.68 eV off (root mean square), where 0.5 was allowed and predicting no change gives 0.70. A change of insulator was 0.69 eV off for electrons, against 0.64, and 0.87 for holes, against 0.92. Without silica, both were about twice as far off as predicting no change. Against internal photoemission, the conduction edges of insulators other than silica lay 0.5 eV too low on silicon, on average, and 0.5 eV too high on germanium. Barriers for holes were 0.7 eV too high on average, and Al₂O₃'s and HfO₂'s on silicon 0.9 to 2.3 eV too high. Nine of the alloy channels weren't compared, SiGe among them. The channel's gap, which the barrier for electrons subtracts, is unchecked, as are the density, the permittivity and the bonds.", "properties": {}}, "caveats": ["The potential feels no long-range field, and it sets where the ions near the interface end up, and so the interface's dipole. Melting eight pairs again in r²SCAN moved their mean barriers by up to 0.7 eV, and the standard errors leave that out.", "A stack has a gap if r²SCAN gives it over 0.3 eV at its one k-point. The others are averaged in, and the mean is unsound if they are the majority.", "By our own rule, a cell is partly crystallised if its cations' strongest Bragg peak is over half a perfect crystal's. Glassy ones have 0.15 to 0.4 of it, and some lie between.", "The hybrid's gaps of these glasses can miss those of real films by about 2 eV either way. Silica's is 9.9 eV against a measured 8.9 (Afanas'ev and Stesmans, 2000)."], "against_photoemission": "This very pair wasn't compared. In the check's LaScO₃ on Si, the insulator's conduction edge over the channel's valence edge is 0.18 eV below one group's measured value, and the barrier for holes is within 0.1 eV of what follows from that group's gap of the insulator. In the check's Sc₂O₃ on Si, the insulator's conduction edge over the channel's valence edge is 0.33 eV below one group's measured value, and the barrier for holes is 0.51 eV above what follows from that group's gap of the insulator. This design may miss by another amount.", "this_stack": {"electron_barrier_ev": null, "hole_barrier_ev": null, "r2scan_gap_at_one_k_point_ev": 0.112}, "mean_of_all_stacks": {"electron_barrier_ev": null, "hole_barrier_ev": null, "percent_with_a_gap": 40.0}, "partly_crystallised": false, "strongest_bragg_peak_of_the_cations": 0.28, "mean_atom_of_the_channel_faces": {"bonds_to_insulator_anions": 2.062, "bonds_to_insulator_cations": 0.0, "bonds_along_the_face": 0.0, "share_with_under_four_bonds": 0.0}, "largest_force_left_ev_angstrom": 0.041, "quench_ps": 14.4, "structure_from_learned_potential": {"lattice_angstrom": [[10.88, 0.0, 0.0], [0.0, 10.88, 0.0], [0.0, 0.0, 31.801]], "sites_fractional": [["Si", 0.0313, 0.0051, 0.4291], ["Si", 0.2315, 0.2198, 0.4359], ["Si", 0.0025, 0.5752, 0.4365], ["Si", 0.2447, 0.7375, 0.4241], ["Si", 0.5228, 0.0305, 0.431], ["Si", 0.7331, 0.2398, 0.435], ["Si", 0.5242, 0.5187, 0.4286], ["Si", 0.7167, 0.7402, 0.4252], ["Si", 0.1225, 0.3625, 0.3924], ["Si", 0.3776, 0.132, 0.3878], ["Si", 0.1365, 0.879, 0.3816], ["Si", 0.3813, 0.6205, 0.3839], ["Si", 0.6326, 0.3755, 0.3864], ["Si", 0.8761, 0.1224, 0.3911], ["Si", 0.6148, 0.884, 0.3844], ["Si", 0.8694, 0.6423, 0.3841], ["Si", 0.9968, 0.2465, 0.3448], ["Si", 0.2593, 0.0071, 0.3418], ["Si", 0.0027, 0.7567, 0.3413], ["Si", 0.2465, 0.4947, 0.3449], ["Si", 0.5018, 0.2551, 0.3435], ["Si", 0.7532, 0.0018, 0.3441], ["Si", 0.4983, 0.7519, 0.3415], ["Si", 0.7542, 0.5013, 0.343], ["Si", 0.125, 0.125, 0.2993], ["Si", 0.375, 0.375, 0.2993], ["Si", 0.125, 0.625, 0.2993], ["Si", 0.375, 0.875, 0.2993], ["Si", 0.625, 0.125, 0.2993], ["Si", 0.875, 0.375, 0.2993], ["Si", 0.625, 0.625, 0.2993], ["Si", 0.875, 0.875, 0.2993], ["Si", 0.0, 0.0, 0.2566], ["Si", 0.25, 0.25, 0.2566], ["Si", 0.0, 0.5, 0.2566], ["Si", 0.25, 0.75, 0.2566], ["Si", 0.5, 0.0, 0.2566], ["Si", 0.75, 0.25, 0.2566], ["Si", 0.5, 0.5, 0.2566], ["Si", 0.75, 0.75, 0.2566], ["Si", 0.125, 0.375, 0.2138], ["Si", 0.375, 0.125, 0.2138], ["Si", 0.125, 0.875, 0.2138], ["Si", 0.375, 0.625, 0.2138], ["Si", 0.625, 0.375, 0.2138], ["Si", 0.875, 0.125, 0.2138], ["Si", 0.625, 0.875, 0.2138], ["Si", 0.875, 0.625, 0.2138], ["Si", 0.0, 0.25, 0.1711], ["Si", 0.25, 0.0, 0.1711], ["Si", 0.0, 0.75, 0.1711], ["Si", 0.25, 0.5, 0.1711], ["Si", 0.5, 0.25, 0.1711], ["Si", 0.75, 0.0, 0.1711], ["Si", 0.5, 0.75, 0.1711], ["Si", 0.75, 0.5, 0.1711], ["Si", 0.125, 0.125, 0.1283], ["Si", 0.375, 0.375, 0.1283], ["Si", 0.125, 0.625, 0.1283], ["Si", 0.375, 0.875, 0.1283], ["Si", 0.625, 0.125, 0.1283], ["Si", 0.875, 0.375, 0.1283], ["Si", 0.625, 0.625, 0.1283], ["Si", 0.875, 0.875, 0.1283], ["Si", 0.0006, 0.9977, 0.0839], ["Si", 0.2487, 0.2496, 0.0853], ["Si", 0.0017, 0.4988, 0.0842], ["Si", 0.2494, 0.7511, 0.0833], ["Si", 0.4979, 0.0003, 0.0835], ["Si", 0.7501, 0.2487, 0.0847], ["Si", 0.5015, 0.5001, 0.0862], ["Si", 0.7513, 0.7488, 0.0858], ["Si", 0.1207, 0.3678, 0.0408], ["Si", 0.3745, 0.1308, 0.0407], ["Si", 0.1249, 0.8734, 0.0381], ["Si", 0.3757, 0.6205, 0.0425], ["Si", 0.6255, 0.3762, 0.043], ["Si", 0.8691, 0.1197, 0.0412], ["Si", 0.6227, 0.8677, 0.0424], ["Si", 0.8816, 0.6301, 0.0423], ["Si", 0.0163, 0.2171, 0.9974], ["Si", 0.2379, 0.0176, 0.9971], ["Si", 0.9687, 0.7785, 0.9938], ["Si", 0.2586, 0.4854, 0.0004], ["Si", 0.4735, 0.2863, 0.9987], ["Si", 0.7519, 0.9816, 0.9983], ["Si", 0.5287, 0.7132, 0.9995], ["Si", 0.7539, 0.5052, 0.002], ["Sn", 0.8684, 0.8233, 0.6009], ["O", 0.5493, 0.6768, 0.8615], ["Sc", 0.593, 0.3596, 0.7889], ["O", 0.2566, 0.2876, 0.6185], ["Sn", 0.6246, 0.6406, 0.9178], ["O", 0.2976, 0.7874, 0.4676], ["O", 0.9531, 0.8464, 0.7134], ["O", 0.7801, 0.3096, 0.4757], ["O", 0.9879, 0.8617, 0.5546], ["Sn", 0.5342, 0.7286, 0.6673], ["O", 0.7561, 0.5414, 0.6647], ["O", 0.4425, 0.0311, 0.7481], ["O", 0.0641, 0.5347, 0.7935], ["O", 0.688, 0.509, 0.5579], ["O", 0.7589, 0.0051, 0.7408], ["O", 0.9823, 0.5628, 0.7026], ["O", 0.7411, 0.2368, 0.8897], ["O", 0.7069, 0.4703, 0.7546], ["O", 0.6256, 0.1198, 0.622], ["O", 0.6738, 0.7818, 0.7027], ["O", 0.6235, 0.6291, 0.4403], ["Sc", 0.0252, 0.3619, 0.8297], ["Sn", 0.0358, 0.9728, 0.6781], ["Sc", 0.1052, 0.4355, 0.7332], ["O", 0.7299, 0.2181, 0.7926], ["Sc", 0.632, 0.4281, 0.6965], ["O", 0.1745, 0.0446, 0.7259], ["Sn", 0.8898, 0.8876, 0.7731], ["O", 0.5347, 0.3117, 0.7327], ["O", 0.3657, 0.3865, 0.9875], ["O", 0.2338, 0.3086, 0.7263], ["O", 0.9637, 0.2082, 0.8574], ["O", 0.3534, 0.426, 0.868], ["O", 0.4588, 0.5103, 0.7895], ["O", 0.4392, 0.8978, 0.8691], ["O", 0.5368, 0.2498, 0.9563], ["O", 0.994, 0.7386, 0.9446], ["O", 0.957, 0.3445, 0.7624], ["O", 0.986, 0.4679, 0.5927], ["O", 0.2776, 0.0293, 0.8275], ["O", 0.8027, 0.304, 0.6065], ["O", 0.3932, 0.0606, 0.5891], ["O", 0.444, 0.2284, 0.8047], ["O", 0.0747, 0.3735, 0.6654], ["O", 0.4889, 0.6561, 0.6106], ["Sn", 0.1133, 0.6766, 0.6763], ["Sc", 0.3784, 0.3824, 0.5166], ["O", 0.2806, 0.272, 0.4798], ["O", 0.1729, 0.2543, 0.8122], ["Sc", 0.8042, 0.1142, 0.842], ["O", 0.9653, 0.2429, 0.95], ["O", 0.5409, 0.3605, 0.6427], ["Sc", 0.8578, 0.5236, 0.7827], ["O", 0.5691, 0.8708, 0.5464], ["Sn", 0.209, 0.0243, 0.5719], ["Sn", 0.9121, 0.7922, 0.503], ["Sn", 0.6343, 0.3629, 0.5905], ["O", 0.9505, 0.7195, 0.6434], ["Sc", 0.3872, 0.5879, 0.8445], ["O", 0.4977, 0.5683, 0.6974], ["O", 0.4957, 0.7353, 0.9502], ["Sn", 0.0333, 0.1218, 0.9074], ["O", 0.8407, 0.4375, 0.8359], ["Sc", 0.7929, 0.1506, 0.6452], ["O", 0.13, 0.1104, 0.4446], ["O", 0.6476, 0.6115, 0.9857], ["O", 0.2969, 0.831, 0.5586], ["O", 0.0119, 0.4394, 0.8921], ["Sc", 0.833, 0.6891, 0.6994], ["Sc", 0.3278, 0.6559, 0.5776], ["Sn", 0.6262, 0.8506, 0.8553], ["Sn", 0.419, 0.8381, 0.5105], ["O", 0.9476, 0.0732, 0.785], ["O", 0.7774, 0.2847, 0.6912], ["Sc", 0.897, 0.4325, 0.6498], ["O", 0.8628, 0.8836, 0.9866], ["O", 0.0709, 0.8632, 0.7946], ["Sn", 0.1593, 0.4364, 0.607], ["Sc", 0.6044, 0.1379, 0.9145], ["O", 0.1202, 0.109, 0.984], ["Sc", 0.5457, 0.9667, 0.6023], ["O", 0.2663, 0.4869, 0.5555], ["O", 0.4894, 0.3024, 0.5594], ["O", 0.6367, 0.0375, 0.858], ["O", 0.9463, 0.6125, 0.4829], ["O", 0.1822, 0.8434, 0.6752], ["O", 0.3612, 0.1437, 0.6784], ["Sc", 0.1371, 0.0593, 0.7888], ["Sn", 0.6218, 0.6909, 0.5638], ["O", 0.8023, 0.7178, 0.5493], ["Sn", 0.3162, 0.2578, 0.8532], ["O", 0.664, 0.4769, 0.9005], ["O", 0.2082, 0.6072, 0.6269], ["Sc", 0.5941, 0.918, 0.7386], ["O", 0.8788, 0.018, 0.9031], ["O", 0.0285, 0.4302, 0.4276], ["O", 0.7656, 0.8098, 0.4666], ["O", 0.9977, 0.9152, 0.4674], ["O", 0.19, 0.5517, 0.9626], ["O", 0.2189, 0.6479, 0.8702], ["Sn", 0.2966, 0.9932, 0.8931], ["Sc", 0.4659, 0.0356, 0.8192], ["Sn", 0.8695, 0.4368, 0.5276], ["O", 0.4662, 0.4573, 0.4694], ["O", 0.1358, 0.6391, 0.4348], ["O", 0.8442, 0.7049, 0.7662], ["O", 0.6847, 0.8002, 0.615], ["O", 0.6729, 0.0292, 0.9599], ["O", 0.4317, 0.1348, 0.882], ["Sc", 0.4277, 0.2135, 0.6237], ["O", 0.4245, 0.7893, 0.7205], ["Sc", 0.0934, 0.5938, 0.9117], ["O", 0.8866, 0.9822, 0.6332], ["Sn", 0.124, 0.6984, 0.8176], ["O", 0.4736, 0.9025, 0.6554], ["Sc", 0.3891, 0.215, 0.7403], ["Sn", 0.9251, 0.8467, 0.8903], ["Sn", 0.8498, 0.1926, 0.7444], ["O", 0.4609, 0.9769, 0.4728], ["O", 0.9589, 0.139, 0.692], ["O", 0.7395, 0.7824, 0.9027], ["O", 0.9855, 0.6972, 0.8624], ["Sn", 0.829, 0.3948, 0.9002], ["O", 0.1453, 0.0577, 0.6361], ["O", 0.8202, 0.8977, 0.8331], ["O", 0.2091, 0.1711, 0.9003], ["Sn", 0.3863, 0.622, 0.7458], ["O", 0.8325, 0.4573, 0.9627], ["O", 0.5721, 0.878, 0.7967], ["O", 0.2225, 0.5844, 0.7182], ["Sc", 0.1766, 0.211, 0.675], ["O", 0.4645, 0.6604, 0.5284], ["O", 0.2991, 0.6934, 0.7962], ["O", 0.6277, 0.1323, 0.4436], ["O", 0.3068, 0.9666, 0.9559], ["Sc", 0.3329, 0.9565, 0.6985], ["O", 0.1062, 0.9476, 0.8934]]}, "structure_after_r2scan": {"lattice_angstrom": [[10.88, 0.0, 0.0], [0.0, 10.88, 0.0], [0.0, 0.0, 31.801]], "sites_fractional": [["Si", 0.0315, 0.0042, 0.4297], ["Si", 0.23, 0.2196, 0.4354], ["Si", 0.0023, 0.5739, 0.4369], ["Si", 0.2441, 0.7367, 0.4248], ["Si", 0.5226, 0.0286, 0.4315], ["Si", 0.7317, 0.2383, 0.4357], ["Si", 0.5247, 0.5181, 0.4293], ["Si", 0.7161, 0.7395, 0.426], ["Si", 0.1225, 0.3622, 0.3924], ["Si", 0.3775, 0.1309, 0.3887], ["Si", 0.1363, 0.878, 0.3811], ["Si", 0.3802, 0.6194, 0.3834], ["Si", 0.6315, 0.3749, 0.3856], ["Si", 0.8761, 0.1219, 0.3901], ["Si", 0.6149, 0.8833, 0.3853], ["Si", 0.8686, 0.6418, 0.3849], ["Si", 0.9978, 0.2474, 0.3449], ["Si", 0.2596, 0.0072, 0.3422], ["Si", 0.0016, 0.7554, 0.3418], ["Si", 0.2451, 0.4929, 0.3453], ["Si", 0.5008, 0.253, 0.3438], ["Si", 0.7521, 0.001, 0.3444], ["Si", 0.4986, 0.7517, 0.3422], ["Si", 0.7544, 0.5014, 0.3434], ["Si", 0.125, 0.125, 0.2993], ["Si", 0.375, 0.375, 0.2993], ["Si", 0.125, 0.625, 0.2993], ["Si", 0.375, 0.875, 0.2993], ["Si", 0.625, 0.125, 0.2993], ["Si", 0.875, 0.375, 0.2993], ["Si", 0.625, 0.625, 0.2993], ["Si", 0.875, 0.875, 0.2993], ["Si", 0.0, 0.0, 0.2566], ["Si", 0.25, 0.25, 0.2566], ["Si", 0.0, 0.5, 0.2566], ["Si", 0.25, 0.75, 0.2566], ["Si", 0.5, 0.0, 0.2566], ["Si", 0.75, 0.25, 0.2566], ["Si", 0.5, 0.5, 0.2566], ["Si", 0.75, 0.75, 0.2566], ["Si", 0.125, 0.375, 0.2138], ["Si", 0.375, 0.125, 0.2138], ["Si", 0.125, 0.875, 0.2138], ["Si", 0.375, 0.625, 0.2138], ["Si", 0.625, 0.375, 0.2138], ["Si", 0.875, 0.125, 0.2138], ["Si", 0.625, 0.875, 0.2138], ["Si", 0.875, 0.625, 0.2138], ["Si", 0.0, 0.25, 0.1711], ["Si", 0.25, 0.0, 0.1711], ["Si", 0.0, 0.75, 0.1711], ["Si", 0.25, 0.5, 0.1711], ["Si", 0.5, 0.25, 0.1711], ["Si", 0.75, 0.0, 0.1711], ["Si", 0.5, 0.75, 0.1711], ["Si", 0.75, 0.5, 0.1711], ["Si", 0.125, 0.125, 0.1283], ["Si", 0.375, 0.375, 0.1283], ["Si", 0.125, 0.625, 0.1283], ["Si", 0.375, 0.875, 0.1283], ["Si", 0.625, 0.125, 0.1283], ["Si", 0.875, 0.375, 0.1283], ["Si", 0.625, 0.625, 0.1283], ["Si", 0.875, 0.875, 0.1283], ["Si", 0.0006, 0.9975, 0.084], ["Si", 0.2484, 0.2493, 0.0853], ["Si", 0.002, 0.4983, 0.0845], ["Si", 0.2497, 0.7507, 0.0838], ["Si", 0.4977, 0.0001, 0.0839], ["Si", 0.7502, 0.2487, 0.085], ["Si", 0.5017, 0.4999, 0.0864], ["Si", 0.7509, 0.7487, 0.086], ["Si", 0.1197, 0.3674, 0.0407], ["Si", 0.3746, 0.1303, 0.0408], ["Si", 0.1251, 0.8725, 0.0382], ["Si", 0.3746, 0.6196, 0.0428], ["Si", 0.6253, 0.3752, 0.0432], ["Si", 0.868, 0.1194, 0.0414], ["Si", 0.6215, 0.8674, 0.0426], ["Si", 0.8816, 0.6295, 0.0426], ["Si", 0.0153, 0.216, 0.9981], ["Si", 0.237, 0.0179, 0.9979], ["Si", 0.9683, 0.778, 0.9951], ["Si", 0.2591, 0.4837, 0.0011], ["Si", 0.4731, 0.2857, 0.9997], ["Si", 0.7518, 0.9801, 0.9992], ["Si", 0.5278, 0.7122, 0.0006], ["Si", 0.7529, 0.5054, 0.003], ["Sn", 0.8681, 0.8195, 0.6011], ["O", 0.5472, 0.676, 0.8624], ["Sc", 0.5914, 0.3564, 0.7887], ["O", 0.2571, 0.2816, 0.6183], ["Sn", 0.6216, 0.6395, 0.9188], ["O", 0.2981, 0.7853, 0.4681], ["O", 0.9484, 0.8451, 0.7143], ["O", 0.7791, 0.3095, 0.4761], ["O", 0.985, 0.8619, 0.5545], ["Sn", 0.5345, 0.7242, 0.667], ["O", 0.7575, 0.5374, 0.6648], ["O", 0.4413, 0.0262, 0.7478], ["O", 0.0617, 0.5313, 0.794], ["O", 0.691, 0.5047, 0.5586], ["O", 0.7562, 0.0028, 0.7418], ["O", 0.9822, 0.5581, 0.7029], ["O", 0.7388, 0.2356, 0.8903], ["O", 0.7058, 0.4657, 0.7548], ["O", 0.6249, 0.1122, 0.6234], ["O", 0.673, 0.7797, 0.7021], ["O", 0.623, 0.6276, 0.441], ["Sc", 0.0231, 0.3592, 0.831], ["Sn", 0.0357, 0.9672, 0.6792], ["Sc", 0.1045, 0.4295, 0.734], ["O", 0.7289, 0.216, 0.7931], ["Sc", 0.632, 0.4245, 0.6968], ["O", 0.1734, 0.0392, 0.7258], ["Sn", 0.8872, 0.8841, 0.7742], ["O", 0.5335, 0.308, 0.7324], ["O", 0.3661, 0.3856, 0.9876], ["O", 0.2312, 0.3003, 0.7263], ["O", 0.962, 0.2049, 0.8582], ["O", 0.351, 0.4234, 0.8669], ["O", 0.4591, 0.5096, 0.7894], ["O", 0.4364, 0.8962, 0.8697], ["O", 0.5365, 0.2477, 0.9572], ["O", 0.9935, 0.7369, 0.9457], ["O", 0.9548, 0.3413, 0.7627], ["O", 0.9867, 0.4619, 0.5921], ["O", 0.2752, 0.0264, 0.8275], ["O", 0.8025, 0.2974, 0.6068], ["O", 0.3939, 0.0575, 0.5888], ["O", 0.4416, 0.2249, 0.8043], ["O", 0.0752, 0.3689, 0.6649], ["O", 0.4908, 0.6481, 0.6105], ["Sn", 0.1138, 0.6677, 0.6758], ["Sc", 0.38, 0.3769, 0.5163], ["O", 0.2789, 0.2706, 0.4798], ["O", 0.1707, 0.252, 0.812], ["Sc", 0.8016, 0.1128, 0.8431], ["O", 0.9626, 0.2412, 0.9506], ["O", 0.5435, 0.3557, 0.6424], ["Sc", 0.8569, 0.5196, 0.7831], ["O", 0.5709, 0.8652, 0.5463], ["Sn", 0.2114, 0.0165, 0.573], ["Sn", 0.911, 0.7889, 0.5031], ["Sn", 0.6362, 0.358, 0.5903], ["O", 0.9523, 0.7167, 0.6435], ["Sc", 0.3847, 0.5863, 0.8446], ["O", 0.4984, 0.5656, 0.6976], ["O", 0.4929, 0.7336, 0.9511], ["Sn", 0.0315, 0.1195, 0.9085], ["O", 0.8392, 0.4342, 0.8365], ["Sc", 0.7932, 0.1449, 0.646], ["O", 0.1284, 0.1097, 0.4449], ["O", 0.6466, 0.6115, 0.9867], ["O", 0.2995, 0.8277, 0.5592], ["O", 0.0093, 0.4385, 0.8926], ["Sc", 0.8335, 0.6874, 0.6998], ["Sc", 0.3291, 0.6506, 0.5776], ["Sn", 0.6233, 0.849, 0.8566], ["Sn", 0.4208, 0.8343, 0.5105], ["O", 0.9466, 0.0702, 0.7852], ["O", 0.778, 0.2805, 0.6915], ["Sc", 0.8968, 0.427, 0.65], ["O", 0.8638, 0.8836, 0.9869], ["O", 0.068, 0.8597, 0.7954], ["Sn", 0.1597, 0.4294, 0.6063], ["Sc", 0.6023, 0.1355, 0.9158], ["O", 0.1193, 0.1089, 0.9842], ["Sc", 0.5452, 0.9615, 0.6018], ["O", 0.2692, 0.4808, 0.5558], ["O", 0.4929, 0.2976, 0.5591], ["O", 0.6348, 0.0347, 0.8591], ["O", 0.9488, 0.6097, 0.4841], ["O", 0.1798, 0.8347, 0.6774], ["O", 0.361, 0.1379, 0.6782], ["Sc", 0.1349, 0.0574, 0.7889], ["Sn", 0.6224, 0.686, 0.5638], ["O", 0.8028, 0.7132, 0.5497], ["Sn", 0.3139, 0.2551, 0.8529], ["O", 0.6625, 0.4773, 0.901], ["O", 0.2076, 0.6008, 0.6263], ["Sc", 0.5924, 0.9131, 0.7395], ["O", 0.8774, 0.0156, 0.9038], ["O", 0.0308, 0.429, 0.4284], ["O", 0.7621, 0.808, 0.4681], ["O", 0.9946, 0.9137, 0.4672], ["O", 0.1914, 0.5499, 0.9629], ["O", 0.2171, 0.6456, 0.8703], ["Sn", 0.294, 0.9926, 0.8937], ["Sc", 0.4632, 0.0323, 0.8197], ["Sn", 0.8711, 0.4344, 0.5274], ["O", 0.4683, 0.4538, 0.4696], ["O", 0.1349, 0.6397, 0.4353], ["O", 0.8411, 0.7015, 0.766], ["O", 0.6846, 0.7949, 0.6152], ["O", 0.6739, 0.0261, 0.9601], ["O", 0.4287, 0.1335, 0.8819], ["Sc", 0.4296, 0.2086, 0.6241], ["O", 0.4254, 0.7862, 0.7209], ["Sc", 0.0923, 0.5922, 0.9131], ["O", 0.8867, 0.977, 0.6337], ["Sn", 0.121, 0.6953, 0.8183], ["O", 0.466, 0.8927, 0.6532], ["Sc", 0.3889, 0.2092, 0.7399], ["Sn", 0.9224, 0.8437, 0.8917], ["Sn", 0.8485, 0.1883, 0.7449], ["O", 0.4629, 0.9756, 0.474], ["O", 0.9585, 0.1339, 0.6923], ["O", 0.7378, 0.7798, 0.9035], ["O", 0.9837, 0.6958, 0.8632], ["Sn", 0.8262, 0.3937, 0.901], ["O", 0.1493, 0.0464, 0.6368], ["O", 0.8178, 0.8943, 0.8339], ["O", 0.2061, 0.17, 0.8996], ["Sn", 0.3851, 0.6189, 0.7456], ["O", 0.8301, 0.4577, 0.963], ["O", 0.5707, 0.8757, 0.7979], ["O", 0.2233, 0.5767, 0.7176], ["Sc", 0.1759, 0.2055, 0.6747], ["O", 0.4658, 0.6561, 0.5282], ["O", 0.2947, 0.6875, 0.7957], ["O", 0.6275, 0.1313, 0.4441], ["O", 0.3064, 0.9694, 0.9563], ["Sc", 0.331, 0.9504, 0.698], ["O", 0.1052, 0.9456, 0.8947]]}, "definitions": "The barrier for holes is the channel's valence edge less the insulator's, and that for electrons is the insulator's conduction edge less the channel's. By our own rule, the glass's valence edge passes over one filled level for every 20 anions, which in oxides usually puts it 0.2 to 0.7 eV under the highest, and with nitrogen can put it further. Its conduction edge passes over up to as many empty levels that are spread over fewer than ten atoms.", "notes_on_the_results": {"why_null": "Most of this design's stacks have no gap, so charge can cross their interfaces and pin the line-up. The mean barriers are left null, as are those of each stack with no gap."}, "run_times": ["r²SCAN and HSE06 on the channel's crystal in our DFT code (8 atoms): 26 s on 16 vCPUs (Intel Xeon).", "melt, quench and vibrations of the glass with PET-MAD, 6 runs (110 atoms): 2,367 to 4,949 s each on 4 vCPUs (AMD EPYC).", "r²SCAN relaxation of the glass in our DFT code, 6 runs (110 atoms): 185 to 1,303 s each on 16 vCPUs (AMD EPYC, Intel Xeon).", "levels of the glass in our DFT code, once with HSE06 and twice with dielectric-dependent PBE0, 6 runs (110 atoms): 324 to 819 s each on 16 vCPUs (AMD EPYC, Intel Xeon).", "melt and quench of the insulator on the channel with PET-MAD, 10 runs (225 atoms): 967 to 1,393 s each on 16 vCPUs (AMD EPYC).", "r²SCAN relaxation of the stack in our DFT code, 10 runs (225 atoms): 146 to 430 s each on 16 vCPUs (AMD EPYC, Intel Xeon)."]}